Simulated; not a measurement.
{"reaction": "[WO₃(OH)]⁻ + C₂H₄O₂ + H₂O ⇌ [WO₂(C₂H₃O₂)(OH)₂(H₂O)]⁻", "what": "Exchange of hydroxide, oxide or water for C₂H₄O₂, to give W(VI) with 1 × acetate, at a net charge of −1", "ligand": {"name": "acetate", "as_a_neutral_molecule": "C₂H₄O₂", "SMILES_without_its_movable_protons,_and_with_its_donors_numbered": "[O-:1]C(C)=[O:2]"}, "about": "An equilibrium in water at 25 °C and infinite dilution, of the sort that decides what wet etches, cleans and polishes dissolve and keep in solution. A complex here has one central atom, and is given in its lowest form found, with whatever number of bound waters that has. Ions and ligands are crossed to fill series, so many of these species would really precipitate, polymerise or react further, or form too slowly to be seen, and none of that is considered.", "series": ["Exchange of hydroxide, oxide or water for C₂H₄O₂, to give M(VI) with 1 × acetate, at a net charge of −1", "Exchange of hydroxide, oxide or water for L, with a charge of 0, to give W(VI) with 1 × L, at a net charge of −1", "Exchange of hydroxide, oxide or water for C₂H₄O₂, to give W(VI) with n × acetate, at a net charge of −1", "Exchange of hydroxide, oxide or water for C₂H₄O₂, to give W(VI) with 1 × acetate, at a net charge of q"], "method": {"solvent": "There are two models of the water, both inside a continuum. The fuller one gives each solute 12 explicit outer waters, beyond any that are bound to its centre. The other has no outer waters. The continuum has no hydrogen bonds, and hydrates small or highly charged ions too weakly, so without outer waters a reaction that neutralises charge is often too favourable by many powers of ten.", "structures": "The learned potential OrbMol-v2, with a cheap continuum and corrections from DFT, searched the number of bound waters, the donors, the protons' places, the shape and the conformation. The lowest forms were then relaxed in B3LYP-D4 by PySCF, in C-PCM water with SMD's radii, with def2-SVP on H to F, def2-TZVP on heavier atoms (less the main groups' f functions), and diffuse functions on N, chalcogens and halogens. They were ranked by their free energy in ωB97M-V, the main method, less 8 kJ/mol for each bound water, which is our estimate of its gain from outer waters. The lowest was given outer waters, as were any close second and any likely form with one or two more bound waters, which may last only among outer ones. The lowest of those was then taken, by that method and the potential's vibrations, or by DFT's own where those were in doubt. It's used in every method. The model with no outer waters uses the form from which that cluster was begun, which needn't be its own lowest. Except under its clusters, a species is described below as it is with no outer waters.", "outer_waters": "The learned potential searched about 250 arrangements of the outer waters on that form, and B3LYP-D4 relaxed the whole of the likeliest cluster in which the solute keeps its protons and ligands. Its vibrations are from one-sided differences of DFT's forces, less the potential's estimate of their anharmonic error. A solute X has the chemical potential of X(H₂O)₁₂, less that of (H₂O)₁₂ at a twelfth of the liquid's concentration. One minimum so stands for the liquid's many arrangements. Bound waters may come off as it relaxes, which leaves more than 12 outer ones, and those further ones are subtracted at water's own chemical potential. The solute's conformation isn't searched again among the waters, so it may keep an inner hydrogen bond that they would really open. A free ligand, or an ion with only water's ligands, usually has the mean of two or three independent searches. Any CCSD(T) value with outer waters is ωB97M-V's, plus what CCSD(T) changes in the reaction without them, in which each proton is for this counted as H₃O⁺ less H₂O. There is none if a species has another form among the waters.", "free_energies": "All methods share the terms for nuclear motion: a rigid rotor with B3LYP-D4's unscaled harmonic vibrations, from differences of its forces, with Grimme's free-rotor entropy for modes under about 100 cm⁻¹. Small imaginary wavenumbers, which waters' nearly free turns often give, count as real. The terms include the spin's multiplicity and the symmetry number, which for a complex and its clusters is that of its donors on the nearest ideal polyhedron, halved if it's chiral and its ligand isn't. A linear complex has the whole molecule's, if that is larger. Other forms, conformers and orbital degeneracy aren't counted. Solutes are at 1 mol/L, and water is the pure liquid.", "stand_ins": "So it searched again, with a closed-shell element standing in for the centre, for the forms and outer waters of [WO₃(OH)]⁻, and for the forms and outer waters of [WO₂(C₂H₃O₂)(OH)₂(H₂O)]⁻. DFT relaxed both results with the real element, and the second was taken if it was clearly lower or a new form.", "energies": "Final energies are single points by PySCF, in the def2-TZVPD basis with density fitting, in SMD's continuum of water at 25 °C, with SMD18's radii for Br and I and at least 2 Å for each metal. Elements past Kr have def2's scalar-relativistic core potentials, and there is no other relativity, no spin–orbit coupling and no counterpoise correction. The second continuum is C-PCM, with 1.2 times the van der Waals radii (1.32 Å for H, and at least 2.4 Å for metals) and no surface tensions. The values in a vacuum are on the same structures. There most ions with two or more negative charges don't bind their last electrons, which only the basis holds in. CCSD(T) is a composite estimate of its basis limit in a vacuum, with ωB97M-V's solvation energy added: Hartree–Fock in quadruple zeta, MP2's correlation extrapolated from triple and quadruple zeta (both by PySCF), and Psi4's DLPNO-CCSD(T) less its local MP2 in triple zeta, with its normal cut-offs, but for a tight one on pairs and looser ones on triples. The bases are jun-cc-pV(n+d)Z for H, B to F and Al to Cl, cc-pwCVnZ for the d block, and aug-cc-pwCVnZ less its highest diffuse shell for the heavier p block, with core potentials from Cu on. The d block's outer cores and the heavier p block's d shells are correlated, and other cores are frozen. On 14 small reactions of ours, the local approximation was 0.014 eV (0.6% of their mean size) from canonical CCSD(T) on average, and at most 0.04 eV (3%), and bound every complex a little too weakly. The local approximation can err more for a metal's oxo ions than for other species. On seven such reactions it was within 0.04 eV of canonical CCSD(T) for four, and off by 1.0, 2.2 and 2.3 powers of ten for the rest, the last being for HMnO₄'s pKa with no outer waters, which it puts at −2.0 against the canonical −4.3 (about 50% off).", "water": "With outer waters, a water molecule's chemical potential is the step from (H₂O)₁₂ to (H₂O)₁₃, by the means of about 16 searches of each. Without them, it's that of one molecule in the continuum, at 55.34 mol/L.", "properties": "Charges, spins and Wiberg's bond orders are of ωB97M-V's orbitals in SMD, in intrinsic atomic orbitals that are built on the free atoms' Hartree–Fock orbitals. The frontier levels are that calculation's too, where the lowest empty one is often a diffuse state, and the dipole is about the centre of mass.", "tests": "Of 464 species that were searched again with twice the starts, 13 came out over 14 kJ/mol lower with outer waters, which is 2.5 powers of ten in a constant, and 13 as much higher. The largest fall was 25 kJ/mol. Of 925 searches of outer waters on ions that had several, 1 ended over 25 kJ/mol above their middle one, or the lower of two. Such a stray is left out, but wouldn't be noticed in a complex with a ligand, which nearly always has only one. In 189 reactions with no outer waters, ωB97M-V/def2-QZVPPD was 2.9 kJ/mol from the main method on average (4.2% of their free energies' mean size). In 189 reactions with no outer waters, ωB97M-V by Psi4 was 0.9 kJ/mol from the main method on average (1.3% of their free energies' mean size).", "runs": "The runs below include those on rival forms, whose warnings needn't apply to the forms that are used."}, "results": [{"model": "with 12 outer waters", "equation": "[WO₃(OH)]⁻ + C₂H₄O₂ + H₂O ⇌ [WO₂(C₂H₃O₂)(OH)₂(H₂O)]⁻", "known_error": "We found too few measured constants of this sort to check it. As a rough guide, this is the check of our binding constants. Against 553 binding constants that were measured, or follow from measured constants, ωB97M-V's values with 12 outer waters were 2.5 powers of ten off on average (50% of their mean size), with a mean error of +1.8.", "scatter": "Independent searches of one solute's outer waters scatter by about 6 kJ/mol, which here is a standard deviation of about 1.4 in the value.", "log₁₀ K of exchange": {"ωB97M-V": 3.0, "PBE0-D3(BJ)": -2.1, "r²SCAN-D4": 1.4, "CCSD(T)": 1.2}, "agreement": "The 4 methods differ in sign, and span 5.1, or 170% of ωB97M-V's value. They share the structures and the model of the water, whose errors aren't in that spread."}, {"model": "with no outer waters", "equation": "[WO₃(OH)]⁻ + C₂H₄O₂ + H₂O ⇌ [WO₂(C₂H₃O₂)(OH)₂(H₂O)]⁻", "known_error": "We found too few measured constants of this sort to check it. As a rough guide, this is the check of our binding constants. Against 553 binding constants that were measured, or follow from measured constants, ωB97M-V's values with no outer waters were 9.3 powers of ten off on average (185% of their mean size), with a mean error of +9.3.", "log₁₀ K of exchange": {"ωB97M-V": -0.8, "PBE0-D3(BJ)": -1.8, "r²SCAN-D4": 0.6, "LC-ωPBE-D3(BJ)": -1.0, "CCSD(T)": -2.6}, "agreement": "The 5 methods differ in sign, and span 3.2. They share the structures and the model of the water, whose errors aren't in that spread.", "in_another_continuum": {"ωB97M-V in C-PCM": 2.2}}], "free_energy's_parts_kJ_per_mol": {"ωB97M-V energy in a vacuum": -142.3, "ωB97M-V SMD solvation": 66.7, "B3LYP-D4 nuclear motion, with spin and symmetry": 79.9, "total with no outer waters": 4.4, "ωB97M-V change to the model with outer waters": -21.5, "total with 12 outer waters": -17.2}, "species": [{"species": "[WO₃(OH)]⁻", "spin": "singlet", "coordination_number": 4, "shape": "tetrahedral", "bonds_to_the_centre": [{"donor": "O", "B3LYP-D4_lengths_Å": [1.763, 1.764, 1.764], "ωB97M-V_bond_orders": [1.48, 1.46, 1.46]}, {"donor": "OH", "B3LYP-D4_lengths_Å": [1.92], "ωB97M-V_bond_orders": [0.77]}], "ωB97M-V_charges_e": {"W": 2.06, "O, on average": -0.88, "OH": -0.44}, "most_positive_proton": {"on": "O", "ωB97M-V_charge_e": 0.421, "B3LYP-D4_bond_length_Å": 0.972}, "ωB97M-V_levels_eV": {"highest filled": -10.281, "lowest empty": 0.87}, "ωB97M-V_dipole_D": 5.67, "ωB97M-V_SMD_solvation_energy_kJ_per_mol": -296.2, "CCSD_T1_diagnostic": 0.0234, "B3LYP-D4_zero_point_energy_kJ_per_mol": 54.7, "symmetry_number": 3, "searched": {"relaxations by the learned potential": 528, "constitutions ranked by DFT": 26, "forms that DFT began to relax": 17}, "other_forms": [{"form": "[WO₂(OH)₃]⁻", "spin": "singlet", "shape": "trigonal bipyramidal", "donors": {"O": 2, "OH": 3}, "free_energy_above_it_with_no_outer_waters_kJ_per_mol": {"ωB97M-V": 18.7, "PBE0-D3(BJ)": 23.8, "r²SCAN-D4": 16.5, "LC-ωPBE-D3(BJ)": 19.2}}, {"form": "[WO₂(OH)₃(H₂O)]⁻", "spin": "singlet", "shape": "octahedral", "donors": {"O": 2, "OH": 3, "H₂O": 1}, "free_energy_above_it_with_no_outer_waters_kJ_per_mol": {"ωB97M-V": 30.1, "PBE0-D3(BJ)": 40.4, "r²SCAN-D4": 26.9, "LC-ωPBE-D3(BJ)": 34.2}}], "forms_compared_with_outer_waters": {"about": "Each is from its own search, and as DFT left it. Their free energies are by ωB97M-V and the learned potential's vibrations, and are unsure by about 10 kJ/mol. ", "forms": [{"form": "[WO₃(OH)]⁻", "spin": "singlet", "shape": "tetrahedral", "donors": {"O": 3, "OH": 1}, "free_energy_kJ_per_mol": 0}, {"form": "[WO₂(OH)₃(H₂O)]⁻", "spin": "singlet", "shape": "octahedral", "donors": {"O": 2, "OH": 3, "H₂O": 1}, "free_energy_kJ_per_mol": 12}]}, "its_clusters_with_outer_waters": [{"hydrogen_bonds_given_to_the_outer_waters": 1, "hydrogen_bonds_taken_from_them": 6, "ωB97M-V_charge_on_them_e": -0.22, "B3LYP-D4_bonds_to_the_centre_Å": {"O": [1.767, 1.769, 1.77], "OH": [1.892]}, "ωB97M-V_chemical_potential_less_that_with_no_outer_waters_kJ_per_mol": 5.7}, {"hydrogen_bonds_given_to_the_outer_waters": 1, "hydrogen_bonds_taken_from_them": 7, "ωB97M-V_charge_on_them_e": -0.25, "B3LYP-D4_bonds_to_the_centre_Å": {"O": [1.768, 1.771, 1.773], "OH": [1.878]}, "ωB97M-V_chemical_potential_less_that_with_no_outer_waters_kJ_per_mol": -3.4}]}, {"species": "C₂H₄O₂", "spin": "singlet", "the_ligands'_movable_protons_are_on": {"carboxyl O": 1}, "most_positive_proton": {"on": "O", "ωB97M-V_charge_e": 0.427, "B3LYP-D4_bond_length_Å": 0.976}, "ωB97M-V_most_negative_donor's_charge_e": -0.61, "ωB97M-V_levels_eV": {"highest filled": -10.77, "lowest empty": 0.988}, "ωB97M-V_dipole_D": 2.73, "ωB97M-V_SMD_solvation_energy_kJ_per_mol": -27.4, "CCSD_T1_diagnostic": 0.0145, "B3LYP-D4_zero_point_energy_kJ_per_mol": 159.4, "symmetry_number": 1, "searched": {"relaxations by the learned potential": 132, "constitutions ranked by DFT": 1, "forms that DFT began to relax": 3}, "its_clusters_with_outer_waters": [{"hydrogen_bonds_given_to_the_outer_waters": 1, "hydrogen_bonds_taken_from_them": 2, "ωB97M-V_charge_on_them_e": 0.03, "ωB97M-V_chemical_potential_less_that_with_no_outer_waters_kJ_per_mol": 9.3}, {"hydrogen_bonds_given_to_the_outer_waters": 1, "hydrogen_bonds_taken_from_them": 3, "ωB97M-V_charge_on_them_e": -0.03, "ωB97M-V_chemical_potential_less_that_with_no_outer_waters_kJ_per_mol": 13.1}, {"hydrogen_bonds_given_to_the_outer_waters": 1, "hydrogen_bonds_taken_from_them": 2, "ωB97M-V_charge_on_them_e": 0.03, "ωB97M-V_chemical_potential_less_that_with_no_outer_waters_kJ_per_mol": 9.5}]}, {"species": "[WO₂(C₂H₃O₂)(OH)₂(H₂O)]⁻", "spin": "singlet", "coordination_number": 6, "shape": "distorted octahedral", "opposite_each_other": ["H₂O and O", "O and carboxyl O of C₂H₃O₂", "OH and OH"], "bonds_to_the_centre": [{"donor": "carboxyl O of C₂H₃O₂", "B3LYP-D4_lengths_Å": [2.221], "ωB97M-V_bond_orders": [0.3]}, {"donor": "O", "B3LYP-D4_lengths_Å": [1.743, 1.745], "ωB97M-V_bond_orders": [1.62, 1.61]}, {"donor": "OH", "B3LYP-D4_lengths_Å": [1.953, 1.96], "ωB97M-V_bond_orders": [0.73, 0.72]}, {"donor": "H₂O", "B3LYP-D4_lengths_Å": [2.355], "ωB97M-V_bond_orders": [0.21]}], "ωB97M-V_charges_e": {"W": 2.05, "C₂H₃O₂": -0.65, "H₂O": 0.03, "O, on average": -0.76, "OH, on average": -0.46}, "most_positive_proton": {"on": "O", "ωB97M-V_charge_e": 0.42, "B3LYP-D4_bond_length_Å": 0.97}, "ωB97M-V_levels_eV": {"highest filled": -10.377, "lowest empty": 0.893}, "ωB97M-V_dipole_D": 7.62, "ωB97M-V_SMD_solvation_energy_kJ_per_mol": -287.7, "CCSD_T1_diagnostic": 0.0204, "B3LYP-D4_zero_point_energy_kJ_per_mol": 283.4, "symmetry_number": 1, "searched": {"relaxations by the learned potential": 1056, "constitutions ranked by DFT": 87, "forms that DFT began to relax": 27}, "other_forms": [{"form": "[WO₂(C₂H₃O₂)(OH)₂]⁻", "spin": "singlet", "shape": "octahedral", "donors": {"carboxyl O of C₂H₃O₂": 2, "OH": 2, "O": 2}, "free_energy_above_it_with_no_outer_waters_kJ_per_mol": {"ωB97M-V": -7.2, "PBE0-D3(BJ)": -3.8, "r²SCAN-D4": -1.9, "LC-ωPBE-D3(BJ)": -8.1}}, {"form": "[WO₂(C₂H₃O₂)(OH)₂]⁻", "spin": "singlet", "shape": "trigonal bipyramidal", "donors": {"carboxyl O of C₂H₃O₂": 1, "O": 2, "OH": 2}, "free_energy_above_it_with_no_outer_waters_kJ_per_mol": {"ωB97M-V": -0.4, "PBE0-D3(BJ)": -5.6, "r²SCAN-D4": 0.7, "LC-ωPBE-D3(BJ)": -2.5}}], "B3LYP-D4_harmonic_wavenumbers_cm⁻¹": "36 39 68 122 150 168 178 201 222 235 255 274 286 308 314 323 359 451 509 559 591 614 650 658 732 766 869 930 947 1024 1042 1046 1342 1405 1424 1445 1560 1614 2937 3045 3126 3164 3792 3795 3798", "B3LYP-D4_atoms_Å": "W 0.000 0.000 0.000; O -1.940 -1.022 -0.359; C -2.365 -2.212 -0.574; C -3.842 -2.349 -0.850; O -1.625 -3.226 -0.557; H -4.124 -1.690 -1.685; H -4.405 -2.013 0.036; H -4.111 -3.386 -1.084; O 0.683 -2.252 0.076; O 1.630 0.394 0.484; O -0.751 1.547 -0.286; O 0.273 -0.443 -1.883; O -0.568 -0.407 1.831; H -0.152 -2.779 -0.146; H 0.937 -2.513 0.975; H 0.706 -1.289 -2.072; H -1.454 -0.791 1.908", "forms_compared_with_outer_waters": {"about": "Each is from its own search, and as DFT left it. Their free energies are by ωB97M-V and the learned potential's vibrations, and are unsure by about 10 kJ/mol. ", "forms": [{"form": "[WO₂(C₂H₃O₂)(OH)₂(H₂O)]⁻", "spin": "singlet", "shape": "octahedral", "donors": {"carboxyl O of C₂H₃O₂": 1, "H₂O": 1, "O": 2, "OH": 2}, "free_energy_kJ_per_mol": 0}, {"form": "[WO₂(C₂H₃O₂)(OH)₂]⁻", "spin": "singlet", "shape": "octahedral", "donors": {"carboxyl O of C₂H₃O₂": 2, "OH": 2, "O": 2}, "free_energy_kJ_per_mol": 13}]}, "its_clusters_with_outer_waters": [{"hydrogen_bonds_given_to_the_outer_waters": 3, "hydrogen_bonds_taken_from_them": 7, "ωB97M-V_charge_on_them_e": -0.18, "B3LYP-D4_bonds_to_the_centre_Å": {"carboxyl O of C₂H₃O₂": [2.212], "O": [1.739, 1.758], "OH": [1.946, 1.954], "H₂O": [2.326]}, "ωB97M-V_chemical_potential_less_that_with_no_outer_waters_kJ_per_mol": -0.7}], "the_first_cluster's_B3LYP-D4_atoms_Å": "W 0.000 0.000 0.000; O -1.837 -0.826 -0.915; C -2.238 -1.899 -1.469; C -3.612 -1.891 -2.083; O -1.558 -2.966 -1.489; H -3.655 -2.575 -2.941; H -3.911 -0.877 -2.379; H -4.322 -2.254 -1.321; O 0.580 -2.244 -0.199; O 1.556 0.234 0.785; O -0.649 1.607 -0.146; O 0.620 -0.132 -1.848; O -0.894 -0.636 1.607; H -0.165 -2.674 -0.708; H 0.632 -2.710 0.653; H 1.268 -0.850 -2.082; H -1.827 -0.970 1.589; O 3.899 -0.122 -3.978; H 3.810 -0.197 -4.940; H 3.368 -0.871 -3.611; O 3.732 -3.120 -0.606; H 3.447 -2.735 0.260; H 3.587 -4.074 -0.512; O 3.261 2.201 -0.384; H 2.707 1.539 0.077; H 2.944 2.161 -1.311; O 2.178 1.832 -3.010; H 1.536 1.225 -2.574; H 2.858 1.213 -3.368; O -0.805 -0.591 -4.175; H -0.417 -0.358 -3.299; H -0.540 -1.525 -4.282; O 0.669 1.424 -5.458; H 1.205 1.697 -4.686; H 0.137 0.674 -5.106; O 0.107 -3.276 -3.721; H 0.024 -4.122 -4.185; H -0.522 -3.320 -2.968; O 2.982 -1.926 1.789; H 2.568 -1.105 1.436; H 2.218 -2.401 2.171; O -3.364 -1.793 1.714; H -3.698 -1.801 2.623; H -2.981 -2.694 1.573; O -1.975 -4.122 1.191; H -1.808 -3.911 0.253; H -1.161 -3.834 1.655; O 2.365 -2.003 -2.722; H 1.683 -2.608 -3.091; H 2.806 -2.472 -1.972; O 0.296 -2.912 2.535; H 0.301 -3.123 3.480; H -0.129 -2.024 2.442"}], "run_times": ["a search by a learned potential (OrbMol-v2, with a cheap continuum), with single points by B3LYP-D4 in C-PCM water in PySCF, 4 runs (3 to 20 atoms): 18 to 381 s each on 8 vCPUs (AMD EPYC, Intel Xeon).", "relaxation of the likeliest forms by B3LYP-D4 in C-PCM water, in PySCF, 3 runs (3 to 9 atoms): 17 to 151 s each on 4 vCPUs (AMD EPYC).", "a search by a learned potential (OrbMol-v2, with a cheap continuum), with single points and forces by B3LYP-D4 in C-PCM water in PySCF, 3 runs (15 to 20 atoms): 215 to 650 s each on 8 vCPUs (AMD EPYC, Intel Xeon).", "relaxation of the likeliest forms by B3LYP-D4 in C-PCM water, in PySCF, 8 runs (12 to 17 atoms): 106 to 377 s each on 8 vCPUs (AMD EPYC, Intel Xeon).", "a search by a learned potential (OrbMol-v2, with a cheap continuum and a closed-shell stand-in for the centre), with single points by B3LYP-D4 in C-PCM water in PySCF, 2 runs (15 to 20 atoms): 76 to 255 s each on 8 vCPUs (AMD EPYC).", "a search by a learned potential (OrbMol-v2, with a cheap continuum and a closed-shell stand-in for the centre), with single points and forces by B3LYP-D4 in C-PCM water in PySCF, 3 runs (15 to 20 atoms): 191 to 769 s each on 8 vCPUs (AMD EPYC, Intel Xeon).", "vibrations by B3LYP-D4 in C-PCM water, in PySCF, 5 runs (3 to 12 atoms): 5 to 345 s each on 4 vCPUs (AMD EPYC).", "def2-TZVPD single points in PySCF, in four functionals in SMD water, and in ωB97M-V also in C-PCM and a vacuum, 17 runs (3 to 17 atoms): 11 to 794 s each on 4 vCPUs (AMD EPYC).", "a search for forms with more bound waters by a learned potential (OrbMol-v2, with a cheap continuum), with single points by B3LYP-D4 in C-PCM water in PySCF, 2 runs (15 to 20 atoms): 35 to 55 s each on 8 vCPUs (AMD EPYC).", "a search of outer waters by a learned potential (OrbMol-v2, with a cheap continuum), 9 runs (42 to 53 atoms): 516 to 1,114 s each on 32 vCPUs (AMD EPYC, Intel Xeon).", "relaxation with outer waters by B3LYP-D4 in C-PCM water, in PySCF, 15 runs (42 to 53 atoms): 288 to 1,749 s each on 16 vCPUs (AMD EPYC, Intel Xeon).", "a search of outer waters by a learned potential (OrbMol-v2, with a cheap continuum), with a closed-shell stand-in for the centre, 6 runs (42 to 53 atoms): 504 to 1,691 s each on 32 vCPUs (AMD EPYC, Intel Xeon).", "def2-TZVPD single points in PySCF, in three functionals in SMD water, 5 runs (42 to 50 atoms): 573 to 1,194 s each on 16 vCPUs (AMD EPYC, Intel Xeon).", "vibrations with outer waters by B3LYP-D4 in C-PCM water, in PySCF, 7 runs (42 to 53 atoms): 1,165 to 2,612 s each on 32 vCPUs (AMD EPYC, Intel Xeon).", "def2-TZVPD single points in PySCF, in three functionals in SMD water, 3 runs (44 atoms): 1,020 to 1,484 s each on 8 vCPUs (AMD EPYC, Intel Xeon).", "vibrations by B3LYP-D4 in C-PCM water, in PySCF, 3 runs (14 to 17 atoms): 184 to 259 s each on 16 vCPUs (AMD EPYC).", "def2-TZVPD single points in PySCF, in three functionals in SMD water (53 atoms): 1,046 s on 32 vCPUs (AMD EPYC)."]}